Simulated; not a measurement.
{"title": "Diffusion of La through Ni₃Si, by Ni vacancies", "series": ["Guests in Ni₃Si, on the Ni site", "La in silicides, on a metal's site"], "method": "Plane-wave PAW DFT in our DFT code, in a neutral periodic cell of the ideal crystal, of fixed size, at 0 K, with no zero-point energy or spin–orbit coupling. The learned potential PET-MAD-S 1.6 proposed starting structures, and gives none of the values. r²SCAN relaxed them with quicker settings: a 2×2×2 k-mesh, a smearing of 0.2 eV, coarser grids, larger cores for a host's late metals, and plane waves that fade out around 390 eV. r²SCAN's energies are single points at those structures, on a 7×7×7 mesh (interpolated from a coarser one) with that cutoff at 510 eV and a search for lower electronic and magnetic states, and are extrapolated from a smearing of 0.1 eV to none. PBEsol, RPBE and optB86b-vdW gave single points on the coarse mesh, with spin only where r²SCAN has moments and with those structures stretched to each one's own lattice, and take r²SCAN's correction for the mesh.", "search": "The potential found 6 forms and tried 28 paths between them. r²SCAN then made 8 relaxations, screened the saddles that could matter by single points, and made 12 climbing-image elastic bands, from bent starts. No saddle's vibrations were calculated. The search allows one vacancy, within 4.5 Å of the guest, and at most one host atom on a wrong site, so it leaves out clusters of vacancies. This is diffusion through the perfect lattice, while in a real film grain boundaries are often much faster.", "definitions": "The migration barrier is the highest saddle of the lowest path found on which the guest can travel without end, over the defect's lowest form. The pair has to travel as a whole, so the vacancy must also get round the guest, or leave it and come back. A binding energy is positive where the two attract. The activation energies are the highest saddle over the lone guest on its site, with and without the cost of making the vacancy, and hold at low temperature while few guests are paired. But where a vacancy costs less than the binding energy, most guests on these sites are paired in equilibrium, so the one with equilibrium vacancies counts from the pair, and equals the migration barrier. Clusters aren't allowed for. A guest that prefers another sort of site has to pay that difference too. A removed host atom goes to a reservoir at either of two limits. Each is where the host meets that pure element (face-centred cubic Ni; diamond-cubic Si) or, if that comes first, where the other element's vacancies cost nothing. Each method has its own limits, which are named as in r²SCAN. These are outer bounds, which ignore antisites, the host's other compounds and any that the guest would form. A relaxation volume is by how much the defect would swell a free crystal, and directions are on the conventional cell's three axes.", "known_errors": "Against measurements, the main method's activation energies with equilibrium vacancies, taken at a pure element's chemical potential or midway between the two and not at these records' narrower limits, were 51% off on average (2.25 eV, and at worst 101% too high, for Mo in MoSi₂) for 10 cases in TiC, ZrC, NbC, NiAl, MoSi₂, TiSi₂, CoSi₂ and TiN, and 9 were too high. That misses our mark for the values. The other functionals erred alike. The cell's size and the search's limits explain a part. The rest, which wasn't tested, is probably that real samples are off stoichiometry, and diffuse by clusters of defects or along boundaries. So diffusion in a real film may be many decades faster. The barrier wasn't checked apart from the other terms. In tests, a final mesh 1.6 times as dense moved 9 barriers by 0.01 eV on average (0.4% of their size, and 0.03 eV at most), and 21 vacancies' formation energies by 0.03 eV on average (1.4% of their size, and 0.13 eV at most). Cells of twice the size moved 14 barriers by 0.09 eV on average (3.0% of their size, and 0.39 eV at most), and 12 vacancies' formation energies by 0.07 eV on average (2.3% of their size, and 0.29 eV at most). VASP in our DFT code's place moved 7 barriers by 0.01 eV on average (0.3% of their size, and 0.02 eV at most), and 4 vacancies' formation energies by 0.01 eV on average (0.3% of their size, and 0.02 eV at most). The search can miss a lower path or form. Of 53 routes that a test searched again, twice as hard and with other potentials, 4 ended with a saddle or a resting form over 0.1 eV lower, and 2 with one that much higher, by up to 23% of the barrier. Binding energies are less sure in proportion. The denser mesh moved 7 of them by 0.03 eV on average (9% of their size, and 0.06 eV at most), and the larger cells moved 10 by 0.04 eV (10%, and 0.14 eV at most).", "doubts": ["Some of these results are doubtful; see the notes after them."], "host": {"name": "Ni₃Si", "structure": "Cu₃Au type", "space_group": "Pm-3m (221)", "r²SCAN lattice constants, Å": [3.464, 3.464, 3.464], "r²SCAN bulk modulus, GPa": 240, "supercell": "108 sites, at least 10.39 Å from their images", "formation energy, eV per atom": {"r²SCAN": -0.43, "PBEsol": -0.53, "RPBE": -0.43, "optB86b-vdW": -0.45}, "r²SCAN mean Bader charges, e": {"Ni": -0.16, "Si": 0.47}, "r²SCAN chemical potentials, in eV from the pure elements'": {"Ni-rich": {"Ni": 0.0, "Si": -1.74}, "Si-rich": {"Ni": -0.58, "Si": 0.0}}}, "values": {"migration barrier, eV": {"PBEsol": 2.57, "RPBE": 2.36, "optB86b-vdW": 2.41}, "vacancy's formation energy, eV": {"against pure Ni": {"r²SCAN": 1.57, "PBEsol": 1.7, "RPBE": 1.43, "optB86b-vdW": 1.56}, "Ni-rich": {"r²SCAN": 1.57, "PBEsol": 1.7, "RPBE": 1.43, "optB86b-vdW": 1.56}, "Si-rich": {"r²SCAN": 0.99, "PBEsol": 1.0, "RPBE": 0.86, "optB86b-vdW": 0.96}}, "activation energy with equilibrium vacancies, eV": {"Ni-rich": {"PBEsol": 2.57, "RPBE": 2.36, "optB86b-vdW": 2.41}, "Si-rich": {"PBEsol": 2.57, "RPBE": 2.36, "optB86b-vdW": 2.41}}, "the path's highest hop that moves the guest": {"in which": "an atom of Si moves 3.07 Å", "its top over the lowest pair, eV": {"r²SCAN": 2.49, "PBEsol": 2.37, "RPBE": 2.19, "optB86b-vdW": 2.21}}, "directions": "That barrier is for travel in all three dimensions."}, "rates": {"about": "Each is log₁₀ of a rate in s⁻¹, as ν exp(−E/kT) with that functional's energy. ν is 5 THz, the frequency in a sine-shaped well of the limiting hop's r²SCAN height, length and mass. That leaves out the entropy and the number of equivalent hops, which can add two or more decades, and an error of 0.1 eV is 0.75 decades at 400 °C.", "one pair's passages over the highest saddle": {"100 °C": {"r²SCAN": -22.9, "PBEsol": -22.0, "RPBE": -19.2, "optB86b-vdW": -19.9}, "400 °C": {"r²SCAN": -7.1, "PBEsol": -6.6, "RPBE": -5.0, "optB86b-vdW": -5.4}, "800 °C": {"r²SCAN": 0.3, "PBEsol": 0.6, "RPBE": 1.6, "optB86b-vdW": 1.4}}}, "the lowest form, in r²SCAN": {"form": "The guest lies off the sites, 0.99 Å from the nearest. Empty or shared sites: Si (1.0 Å from the guest), Ni (1.5 Å from the guest). An atom of Si (3.1 Å from the guest) stands on a site of Ni.", "guest's nearest atoms' distances, Å": {"Ni": [2.4, 2.41, 2.46, 2.46, 2.71, 2.73, 3.04, 3.07, 3.09], "Si": [2.98, 3.04, 3.08]}, "guest's Bader charge, e": 1.13, "guest's Bader volume, Å³": 16.8, "guest's moment, μB": 0.0, "relaxation volume, Å³": 14.4, "atoms around the guest (x y z from it, Å)": "Ni -1.16 -0.78 -1.95; Ni 0.82 1.21 -1.92; Ni -1.17 -0.75 2.03; Ni 0.80 1.07 2.07; Ni -1.11 -2.47 0.08; Ni 2.51 1.06 0.09; Si -2.88 -0.76 0.08; Si 0.81 2.93 0.08; Ni 0.70 -2.43 -1.69; Ni 0.69 -2.35 1.85; Si 2.42 -0.70 1.78; Ni 2.47 -0.65 -1.73; Ni -2.73 1.03 -1.56; Ni -0.99 2.78 -1.56; Ni 2.43 -2.29 0.08; Ni -0.94 2.76 1.71; Ni -2.72 1.07 1.72"}, "the highest saddle, in r²SCAN": {"on a hop in which": "an atom of Ni moves 2.97 Å", "that atom's nearest atoms' distances, Å": {"Ni": [2.15, 2.52, 2.58, 2.6], "Si": [2.19], "La": [2.25]}, "guest's nearest atoms' distances, Å": {"Ni": [2.25, 2.48, 2.51, 2.59, 2.59, 2.62, 2.68, 2.72, 2.75, 2.84], "Si": [2.84]}, "guest's Bader charge, e": 0.95, "guest's Bader volume, Å³": 16.2, "guest's moment, μB": 0.0, "relaxation volume, Å³": 18.3, "atoms around the guest (x y z from it, Å)": "Ni -0.98 1.89 -0.75; Ni 1.88 -0.24 -1.61; Ni 1.86 1.65 0.34; Ni -0.05 -2.04 -1.59; Ni -1.96 -0.32 -1.66; Ni -0.08 1.51 2.14; Ni 1.72 -2.03 0.28; Ni -1.91 -1.90 0.31; Ni 1.77 -0.21 2.09; Ni -0.07 -1.93 2.08; Si -1.87 -0.29 2.12; Si -0.07 -0.24 -3.21; Si 3.37 -0.21 0.28; Si 0.04 3.43 0.42"}, "path": {"about": "Energies here are r²SCAN's with the quicker settings, over form A, which is the lowest with the final ones. These hops can be repeated without end, and each round advances the guest by 3.46 Å along [0 1 0] on average.", "forms": {"A": {"energy, eV": 0.0, "form": "The guest lies off the sites, 0.99 Å from the nearest. Empty or shared sites: Si (1.0 Å from the guest), Ni (1.5 Å from the guest). An atom of Si (3.1 Å from the guest) stands on a site of Ni."}, "B": {"energy, eV": 0.32, "form": "The guest lies off the sites, 1.23 Å from the nearest. Empty sites: Ni (1.2 Å from the guest), Ni (1.2 Å from the guest)."}, "C": {"energy, eV": 0.62, "form": "The guest is on a site of Si, 0.63 Å from its centre. Empty or shared site: Ni (1.9 Å from the guest). An atom of Si (2.7 Å from the guest) stands on a site of Ni."}}, "hops": [{"from": "A", "to": "B", "in which": "an atom of Si moves 2.45 Å, an atom of Ni moves 2.39 Å and the guest moves 1.5 Å", "top, eV": 2.44}, {"from": "B", "to": "B", "in which": "an atom of Ni moves 3.08 Å and the guest moves 1.09 Å", "top, eV": 2.38}, {"from": "B", "to": "A", "in which": "an atom of Si moves 2.45 Å, an atom of Ni moves 2.39 Å and the guest moves 1.5 Å", "top, eV": 2.44}, {"from": "A", "to": "C", "in which": "an atom of Ni moves 2.97 Å", "top, eV": 2.66}, {"from": "C", "to": "C", "in which": "an atom of Si moves 3.07 Å", "top, eV": 2.46}, {"from": "C", "to": "A", "in which": "an atom of Ni moves 2.97 Å", "top, eV": 2.66}]}, "notes_on_the_results": {"doubts": ["A host atom's hop limits the path, and atoms can take wrong sites well under its top. Cycles with two host atoms on wrong sites weren't tried, so the barrier is an upper bound.", "The host's atoms are arranged otherwise in the lowest pair than round the lone vacancy. The other methods take r²SCAN's choice for each, which may itself make their binding energies differ."]}, "run_times": ["r²SCAN relaxation of the perfect supercell, in our DFT code (108 atoms): 38 s on 16 vCPUs (AMD EPYC).", "r²SCAN single points at the full cutoff, on the fine mesh with a search for lower electronic states, and on the coarse mesh, in our DFT code, 8 runs (107 to 108 atoms): 38 to 80 s each on one H100.", "single points in PBEsol, RPBE, optB86b-vdW, in our DFT code, 4 runs (107 to 108 atoms): 10 to 29 s each on one H100.", "relaxations of a reference crystal or molecule in each functional, in our DFT code, 8 runs (1 to 8 atoms): 6 to 32 s each on 8 vCPUs (AMD EPYC).", "a search for forms and paths with the learned potential PET-MAD-S 1.6, which only proposes structures (107 atoms): 649 s on 8 vCPUs (AMD EPYC).", "a stretch of the search for the lowest path, which is many r²SCAN relaxations and elastic bands, in our DFT code (107 atoms): 146 s on one H100.", "a search for single sites' forms with the learned potential PET-MAD-S 1.6, which only proposes structures, 2 runs (107 to 108 atoms): 80 to 270 s each on 4 vCPUs (AMD EPYC, Intel Xeon).", "r²SCAN relaxations of one site, in our DFT code, 2 runs (107 to 108 atoms): 43 to 102 s each on 8 vCPUs (AMD EPYC, AMD EPYC 9755)."]}